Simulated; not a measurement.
{"formula": "Ag2CuP2O7", "space_group": "C2/c", "property": "Bader charges", "method": {"name": "r²SCAN+U (U = 3 eV on Cu), with Bader's analysis of the density", "program": "our DFT code", "known_error": "In our tests on over 100 crystals, our DFT code's and VASP's mean charges of an element differed by 0.01 e in the median, and by about 0.3 e at most, in perchlorates, where our DFT code's match a calculation with all the electrons."}, "notes": ["Sites are numbered by element in the order of the structure's list, and are given only where an element's atoms differ by 0.05 e or more.", "A Bader charge is not an oxidation state: in a salt it's usually smaller, and in an alloy it also counts how the atoms share the space.", "Our own script averages the atoms' charges, and gives any maximum of the density on a bond between two like atoms of a non-metal or metalloid to those atoms.", "The remaining notes are on the crystal's structure and ground state.", "In our tests on ten oxides and oxychlorides of divalent Cu, the gap in r²SCAN with a U missed measured ones by 0.4 eV on average, and was from 1.0 too narrow to 0.4 too wide.", "r²SCAN+U can choose the wrong magnetic order, or give one to a crystal that really has none.", "Where Cu is beyond divalent, the gap and the moments can be false: r²SCAN with a U gave both to LaCuO₃, whose films are paramagnetic metals (Wang et al., arXiv:2504.07369, 2025)."], "values": {"mean_charges_e": {"Ag": 0.73, "Cu": 1.29, "P": 3.86, "O": -1.5}, "charges_of_unlike_sites_e": {"O1": -1.6, "O2": -1.47, "O3": -1.48, "O4": -1.49}, "mean_basin_volumes_Å3": {"Ag": 18.0, "Cu": 13.2, "P": 2.9, "O": 15.2}}, "structure": {"cell": {"a": 16.059, "b": 5.428, "c": 8.526, "beta": 119.72}, "sites": [["Ag", "8f", 0.2356, 0.1609, 0.2857], ["Cu", "4a", 0, 0, 0], ["P", "8f", 0.1009, 0.3427, 0.8458], ["O", "4e", 0, 0.5091, 0.25], ["O", "8f", 0.1007, 0.1883, -0.0037], ["O", "8f", 0.1016, 0.1826, 0.6982], ["O", "8f", 0.1802, 0.4703, 0.4191]], "relaxed_in": "r²SCAN+U (U = 3 eV on Cu)", "starting_structure": "a calculated one from the Materials Project"}, "ground_state": {"method": "r²SCAN+U", "program": "our DFT code", "energy_above_hull_meV_per_atom": 0, "magnetic_order": "antiferromagnetic"}, "run_times": {"this_property": ["Our DFT code, r²SCAN+U single point with Bader charges (24 atoms, 120 k-points, spin-polarised): 64 s on 16 vCPUs (AMD EPYC)."]}}